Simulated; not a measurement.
{"formula": "La2Au3ZnIn4", "space_group": "P-4m2", "property": "plasma frequency and Fermi velocity", "method": {"name": "r²SCAN", "program": "Our DFT code and BoltzTraP2 26.3.1", "known_error": "In our tests on 28 metals, its plasma frequencies missed the measured ones by 13% in the median and were mostly too high, most of all in the magnets Fe and FeSn, at 1.7 and 2.6 times the measured."}, "notes": ["BoltzTraP2 interpolated the bands from 225 irreducible k-points. The sums over the Fermi surface are at 300 K, without spin–orbit coupling. The plasma frequency is Drude's, unscreened. All electrons are taken to have one mean free path λ, which isn't calculated. Correlations that make electrons heavier are left out."], "values": {"plasma_frequency_eV": 4.65, "rms_fermi_velocity_1e5_m_per_s": 6.58, "resistivity_times_mean_free_path_1e-16_ohm_m2": 15.8, "lowest_plasma_frequency_eV": 3.8, "highest_plasma_frequency_eV": 5.02, "resistivity_times_mean_free_path_along_best_axis_1e-16_ohm_m2": 13.9, "resistivity_times_mean_free_path_along_worst_axis_1e-16_ohm_m2": 21.7}, "structure": {"cell": {"a": 4.557, "c": 11.499}, "sites": [["La", "2g", 0, 0.5, 0.2439], ["Au", "1a", 0, 0, 0], ["Au", "2g", 0, 0.5, 0.6394], ["Zn", "1b", 0.5, 0.5, 0], ["In", "1c", 0.5, 0.5, 0.5], ["In", "1d", 0, 0, 0.5], ["In", "2g", 0, 0.5, 0.8707]], "relaxed_in": "r²SCAN", "starting_structure": "a calculated one from the Alexandria database"}, "ground_state": {"method": "r²SCAN", "program": "our DFT code", "energy_above_hull_meV_per_atom": 22, "magnetic_order": "none"}, "repeats": [{"of": "a sum over the Fermi surface", "report": ["Fermi surface at 300 K, on the structure that our DFT code relaxed, by BoltzTraP2 on VASP's bands in r²SCAN without spin–orbit coupling.", "The plasma frequency is 5.02 eV in the ab plane and 3.80 along c, with a root mean square of 4.65. The root-mean-square velocity is 6.57 × 10⁵ m/s. On its own k-mesh and at 300 K, this sum has 0.46 states per eV and atom at the Fermi level.", "With one mean free path for all electrons, the resistivity times that path is 13.9 × 10⁻¹⁶ Ω m² in the ab plane and 21.7 along c, with a harmonic mean of 15.8.", "Each run chooses its own uniform k-mesh, which here has 2,312 points, so part of any difference from another run may be the mesh's."], "run_times": {"this_calculation": ["BoltzTraP2, band interpolation and Boltzmann transport, 3 runs (10 atoms, 6 bands): from 5 s (225 irreducible k-points) to 8 s (93 irreducible k-points) on 4 vCPUs (AMD EPYC), summing to 20 s."]}}], "notes_on_the_results": {"notes": ["The plasma frequency is 5.02 eV in the ab plane and 3.80 along c, with a root mean square of 4.65. On their own k-mesh, these sums have 0.46 states per eV and atom at the Fermi level.", "The resistivity times λ is 13.9 × 10⁻¹⁶ Ω m² in the ab plane and 21.7 along c, with a harmonic mean of 15.8."]}, "run_times": {"this_property": ["Our DFT code, r²SCAN single point with band energies (10 atoms, 196 k-points, bands at 40 k-points): 20 s on 4 vCPUs (AMD EPYC).", "Our DFT code, r²SCAN single point with band energies, 4 runs (10 atoms, 196 k-points): from 16 s (bands at 93 k-points) to 36 s (bands at 320 k-points) on 16 vCPUs, summing to 1.7 min.", "BoltzTraP2, band interpolation and Boltzmann transport, 3 runs (10 atoms, 6 bands): from 7 s (40 irreducible k-points) to 10 s (225 irreducible k-points) on 4 vCPUs (AMD EPYC), summing to 24 s.", "Together these used 31 vCPU-minutes."]}}